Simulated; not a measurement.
{"formula": "ZrMoB3", "space_group": "Cmcm", "property": "relaxed structure and formation energy", "method": {"name": "r²SCAN", "program": "dft", "known_error": "On alloys and other crystals with few anions or none in our tests, it missed measured formation enthalpies by 0.05 eV per atom and volumes by 1.5% on average. Its competing phases and elements may have used any of our builds. Put on one zero, their energies agreed within 0.13 meV per atom in nine of ten, but about one magnetic run in fifty ended in another state."}, "notes": ["A learned potential took the relaxation's first steps, and DFT finished it. No distortion of lower symmetry was looked for, except any that an order of spins or orbitals brings, so the crystal may be unstable against one.", "The hull is built from a list of measured and predicted phases of these elements, in the same method. Most of those were relaxed by a learned potential and then loosely by DFT, which in a few left the potential's cell as it was.", "In our tests the cohesive energies of 22 transition metals missed by 0.4 eV per atom on average, and a compound carries its elements' errors in proportion.", "The states at the Fermi level are averaged over about 0.1 eV.", "A label such as B1 counts that element's sites, in the structure's order.", "The formation energy is relative to ω-Zr (lower in r²SCAN than its usual form), bcc Mo and α-rhombohedral B.", "Our list of phases has no other structure of this formula, so none was compared."], "structure": {"cell": {"a": 3.379, "b": 19.34, "c": 3.14}, "sites": [["Zr", "4c", 0, 0.0723, 0.25], ["Mo", "4c", 0, 0.7947, 0.25], ["B", "4c", 0, 0.3795, 0.25], ["B", "4c", 0, 0.4767, 0.25], ["B", "4c", 0, 0.6695, 0.25]], "relaxed_in": "r²SCAN", "before_relaxation": {"source": "a calculated one from the Alexandria database", "space_group": "Cmcm", "cell": {"a": 3.394, "b": 19.407, "c": 3.151}, "sites": [["Zr", "4c", 0, 0.0722, 0.25], ["Mo", "4c", 0, 0.7947, 0.25], ["B", "4c", 0, 0.3796, 0.25], ["B", "4c", 0, 0.4767, 0.25], ["B", "4c", 0, 0.6694, 0.25]]}}, "values": {"formation_energy_eV_per_atom": -0.783, "energy_above_hull_meV_per_atom": 65, "cohesive_energy_eV_per_atom": 6.76, "band_gap_eV": 0.0, "states_at_fermi_level_per_eV_per_atom": 0.24, "unenhanced_sommerfeld_coefficient_mJ_per_K2_per_mol_of_atoms": 0.57, "density_g_per_cm3": 7.11, "volume_Å3_per_atom": 10.26, "magnetic_order": "none", "dimensions_of_bonding": 3, "is_polar": false, "nearest_neighbours_Å": {"B–B": 1.81, "Mo–B": 2.35, "Zr–B": 2.49}, "neighbours": {"Zr": "12 B (8 at 2.49, 2 at 2.50 and 2 at 2.53 Å), 2 Mo at 3.01 Å and 6 Zr (2 at 3.14, 2 at 3.21 and 2 at 3.38 Å)", "Mo": "7 B (2 at 2.35, 4 at 2.41 and 1 at 2.42 Å), 8 Mo (4 at 2.88, 2 at 3.14 and 2 at 3.38 Å) and 2 Zr at 3.01 Å", "B1": "3 B (2 at 1.83 and 1 at 1.88 Å), 2 Mo at 2.35 Å and 4 Zr at 2.49 Å", "B2": "3 B (2 at 1.81 and 1 at 1.88 Å) and 6 Zr (4 at 2.49 and 2 at 2.50 Å)", "B3": "2 B at 1.83 Å (118° apart), 5 Mo (4 at 2.41 and 1 at 2.42 Å) and 2 Zr at 2.53 Å"}, "lowest_mixture_of_other_formulas": [{"formula": "ZrB2", "space_group": "P6/mmm", "share_of_atoms": 0.6, "formation_energy_eV_per_atom": -1.063, "structure_is_from": "the Materials Project"}, {"formula": "MoB", "space_group": "I4_1/amd", "share_of_atoms": 0.4, "formation_energy_eV_per_atom": -0.525, "structure_is_from": "the Materials Project"}], "energy_above_that_mixture_meV_per_atom": 65}, "notes_on_the_results": {"notes": ["No lower state came from starting with parallel or opposed spins."]}, "run_times": {"relaxation_and_ground_state": ["The learned potential PET-MAD, first guess at the structure, which DFT may not use (10 atoms): 10 s on 4 vCPUs (AMD EPYC).", "r²SCAN single point, 9 runs (10 atoms): from 8 s (336 k-points, light settings) to 19 s (880 k-points) on 4 vCPUs, summing to 1.9 min.", "r²SCAN single point, 4 runs (20 atoms, spin-polarised, light settings): from 9 s (162 k-points) to 18 s (240 k-points) on 16 vCPUs (AMD EPYC), summing to 46 s.", "r²SCAN relaxation, 2 runs (10 atoms, 5 steps): 7 s (360 k-points) and 11 s (880 k-points) on 16 vCPUs (AMD EPYC).", "r²SCAN single point with band energies (10 atoms, 440 k-points, bands at 387 k-points): 10 s on 16 vCPUs (AMD EPYC).", "Together these used 28 vCPU-minutes."]}}